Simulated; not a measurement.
{"formula": "Eu2As6O11", "space_group": "P1", "property": "relaxed structure and formation energy", "method": {"name": "r²SCAN", "program": "dft", "known_error": "On oxides and halides in our tests, it missed measured formation enthalpies by 0.07 eV per atom and volumes by 1% on average. Its competing phases and elements may have used any of our builds. Put on one zero, their energies agreed within 0.13 meV per atom in nine of ten, but about one magnetic run in fifty ended in another state."}, "notes": ["The hull is built from a list of measured and predicted phases of these elements, in the same method. Most of those were relaxed by a learned potential and then loosely by DFT, which in a few left the potential's cell as it was.", "A label such as Eu1 counts that element's sites, in the structure's order.", "r²SCAN can make the volume of a compound of divalent Eu 5% too small.", "r²SCAN can choose the wrong magnetic order, or give one to a crystal that really has none."], "caution": "Some of these results are doubtful; see the notes after them.", "values": {"formation_energy_eV_per_atom": -1.748, "energy_above_hull_meV_per_atom": 46, "cohesive_energy_eV_per_atom": 4.53, "band_gap_eV": 0.09, "gap_is_direct": true, "least_direct_gap_eV": 0.09, "density_g_per_cm3": 5.23, "volume_Å3_per_atom": 15.53, "magnetic_order": "ferromagnetic", "kind_of_order_is_decided_in_this_method": false, "net_moment_μB_per_formula_unit": 14.0, "dimensions_of_bonding": 3, "is_polar": true, "nearest_neighbours_Å": {"As–O": 1.68, "Eu–O": 2.46}, "neighbours": {"Eu1": "10 O at 2.46 to 2.94 Å", "Eu2": "8 O at 2.52 to 2.75 Å [1 more O at 3.17 Å]", "As1, As2, As3, As5 and As6": "3 O at 1.68 to 1.89 Å [AsO₃ trigonal pyramid]", "As4": "3 O (1 at 1.70, 1 at 1.88 and 1 at 1.90 Å) [AsO₃ trigonal pyramid]", "O1 and O2": "1 As at 1.69 to 1.71 Å and 2 Eu at 2.46 to 2.72 Å", "O3": "1 As at 1.68 Å and 1 Eu at 2.46 Å", "O4, O6, O8 and O11": "2 As at 1.77 to 1.89 Å (111 to 124° apart) and 1 Eu at 2.67 to 2.78 Å", "O5, O9 and O10": "2 As at 1.80 to 1.90 Å (114 to 118° apart) and 2 Eu at 2.65 to 2.94 Å", "O7": "1 As at 1.70 Å and 3 Eu (1 at 2.57, 1 at 2.76 and 1 at 2.85 Å)"}, "shortest_distances_of_other_pairs_Å": {"Eu–Eu": 3.76}, "lowest_mixture_of_other_formulas": [{"formula": "Eu2As2O7", "space_group": "P1", "share_of_atoms": 0.579, "formation_energy_eV_per_atom": -2.333, "structure_is_by_analogy": true}, {"formula": "As2O3", "space_group": "P2_1/c", "share_of_atoms": 0.351, "formation_energy_eV_per_atom": -1.265, "structure_is_from": "the Materials Project"}, {"formula": "As", "share_of_atoms": 0.07}], "energy_above_that_mixture_meV_per_atom": 46}, "structure": {"cell": {"a": 5.195, "b": 6.857, "c": 8.93, "alpha": 69.66, "beta": 84.55, "gamma": 82.05}, "sites": [["Eu", "1a", 0, 0, 0], ["Eu", "1a", 0.4493, 0.624, 0.8461], ["As", "1a", 0.0391, 0.9189, 0.5451], ["As", "1a", 0.4713, 0.7034, 0.344], ["As", "1a", 0.4942, 0.1886, 0.2569], ["As", "1a", 0.5049, 0.1581, 0.7157], ["As", "1a", 0.9702, 0.4444, 0.1723], ["As", "1a", 0.9771, 0.4329, 0.6241], ["O", "1a", 0.0175, 0.6402, -0.0026], ["O", "1a", 0.1166, 0.9717, 0.7078], ["O", "1a", 0.1951, 0.7577, 0.2468], ["O", "1a", 0.2285, 0.2478, 0.1268], ["O", "1a", 0.2286, 0.3341, 0.7682], ["O", "1a", 0.3553, 0.77, 0.5252], ["O", "1a", 0.5146, 0.9607, 0.8956], ["O", "1a", 0.6283, 0.9469, 0.2356], ["O", "1a", 0.7098, 0.3382, 0.0995], ["O", "1a", 0.7299, 0.3157, 0.7703], ["O", "1a", 0.8851, 0.6768, 0.6583]], "relaxed_in": "r²SCAN", "before_relaxation": {"source": "a guess, made by putting other elements into another crystal's structure, and relaxing or resizing it with learned potentials", "space_group": "P1", "cell": {"a": 5.143, "b": 6.888, "c": 8.977, "alpha": 70.71, "beta": 85.31, "gamma": 82.91}, "sites": [["Eu", "1a", 0, 0, 0], ["Eu", "1a", 0.4556, 0.622, 0.8488], ["As", "1a", 0.0492, 0.912, 0.5528], ["As", "1a", 0.4665, 0.7168, 0.3404], ["As", "1a", 0.498, 0.1956, 0.2578], ["As", "1a", 0.5088, 0.1515, 0.7203], ["As", "1a", 0.9784, 0.449, 0.1764], ["As", "1a", 0.9817, 0.4295, 0.6306], ["O", "1a", 0.0282, 0.643, 0.0036], ["O", "1a", 0.134, 0.9638, 0.717], ["O", "1a", 0.1742, 0.7838, 0.2546], ["O", "1a", 0.2312, 0.2575, 0.1263], ["O", "1a", 0.2359, 0.328, 0.7731], ["O", "1a", 0.3704, 0.7708, 0.5285], ["O", "1a", 0.5293, 0.9586, 0.9], ["O", "1a", 0.6281, 0.9566, 0.2342], ["O", "1a", 0.7143, 0.3439, 0.1027], ["O", "1a", 0.7337, 0.3159, 0.7748], ["O", "1a", 0.9022, 0.6701, 0.6691]]}}, "notes_on_the_results": {"notes": ["DFT reaches this structure both by itself and after a learned potential has taken the relaxation's first steps. No distortion of lower symmetry was looked for, except any that an order of spins or orbitals brings, so the crystal may be unstable against one.", "Through its 10 O, Eu1 shares a face with 1 Eu, edges with 1 Eu and 5 As, and corners with 4 Eu and 5 As. Through its 8 O, Eu2 shares a face with 1 Eu, edges with 1 Eu and 3 As, and corners with 2 Eu and 7 As. Through its 3 O, each As shares edges with 0 to 3 Eu, and corners with 1 to 3 Eu and 2 to 3 As (As–O–As 111 to 124°).", "The formation energy is relative to distorted bcc Eu (antiferromagnetic in r²SCAN), black As (not its usual form) and O₂ molecules.", "Another structure of this formula, one built by analogy with a form of Ba₂As₆O₁₁, in space group P-1, lies 1 meV per atom below the crystal, which counts as a tie, and its volume is about 2% larger.", "The magnetic order is undecided, since the lowest states are too close to rank with confidence.", "The band gap is direct, at the zone-boundary point k = (0, 0, 0.5). Both edges of the gap belong to the majority spin. The conduction bands are as low at Γ, to within 0.01 eV. r²SCAN puts europium's filled 4f states too high, so the real gap may be much wider than r²SCAN's. Here k is in the reciprocal axes of the conventional cell."]}, "run_times": {"relaxation_and_ground_state": ["The learned potential PET-OMat, first guess at the structure, which DFT may not use (19 atoms): 18 s on 4 vCPUs (AMD EPYC).", "r²SCAN single point, 29 runs (spin-polarised): from 20 s (19 atoms, 72 k-points, light settings) to 2.5 min (19 atoms, 300 k-points) on 16 vCPUs (Intel Xeon), summing to 28 min.", "r²SCAN relaxation, 2 runs (19 atoms, spin-polarised): 91 s (60 k-points, 7 steps) and 94 s (72 k-points, 9 steps) on 16 vCPUs (Intel Xeon).", "r²SCAN single point with band energies, 2 runs (19 atoms, 360 k-points, spin-polarised): 2.3 min (bands at 45 k-points) and 5.7 min (bands at 427 k-points) on 16 vCPUs (Intel Xeon).", "Together these used 10 vCPU-hours."]}}